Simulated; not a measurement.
{"formula": "La4Ni3O8", "space_group": "I4/mmm", "property": "vacancy", "of": {"defect": "O vacancy", "site": ["O", "4d", 0, 0.5, 0.25], "charge": 0}, "method": {"name": "r²SCAN+U (U = 2.4 eV on Ni) supercell, relaxed in a fixed cell", "program": "dft", "known_error": ""}, "notes": ["It is in an antiferromagnetic supercell of 120 atoms that repeats every 11.4 Å.", "With a U, the energy of elemental O has a shift that is fitted to measured formation enthalpies.", "In the compound the chemical potential of O is at most its element's, and wherever it is lower, the vacancy costs less by as much.", "Only the neutral defect was calculated, though in a crystal with a gap a charged one may cost less.", "An element's sites are numbered in the order in which the structure lists them.", "The remaining notes are on the crystal's structure and ground state.", "In our tests on oxides, the gap in r²SCAN with a U missed measured ones by 0.5 eV on average, and was about as often too wide as too narrow.", "r²SCAN+U can choose the wrong magnetic order, or give one to a crystal that really has none."], "caution": "The crystal's structure or ground state is in some doubt; see the notes after the results.", "structure": {"cell": {"a": 4.026, "c": 25.648}, "sites": [["La", "4e", 0, 0, 0.2993], ["La", "4e", 0, 0, 0.4339], ["Ni", "2a", 0, 0, 0], ["Ni", "4e", 0, 0, 0.1196], ["O", "4c", 0, 0.5, 0], ["O", "4d", 0, 0.5, 0.25], ["O", "8g", 0, 0.5, 0.1252]], "relaxed_in": "r²SCAN+U (U = 2.4 eV on Ni)", "starting_structure": "a measured one from the Crystallography Open Database"}, "values": {"formation_energy_with_its_atom_put_in_its_element_eV": 4.74, "element_as": "O₂'s fitted energy", "change_of_net_moment_muB": 0.0}, "ground_state": {"method": "r²SCAN+U", "program": "dft", "energy_above_hull_meV_per_atom": 122, "magnetic_order": "antiferromagnetic"}, "notes_on_the_results": {"notes": ["Of the sites that DFT relaxed, the cheapest is O2.", "Relaxing moves the nearest atoms: 4 La by 0.22 Å outwards on average; 4 O by 0.21 Å inwards on average.", "The crystal's gap in r²SCAN+U is 0.96 eV, and the vacancy leaves 2.0 electrons in it, about 0.7 eV above the valence band.", "Taken as a simple anion's, the vacancy frees two electrons. A U can hold them on single atoms, so relaxations were started with them on chosen atoms, and with none chosen. In the lowest, they go mainly to 2 Ni at 3.9 Å, 1 Ni at 5.6 Å, 2 Ni at 6.7 Å and 1 Ni at 6.9 Å from the empty site. The moment within those atoms' spheres is 1.0 μB, against 1.3 to 1.4 in the crystal. Of the two starts, one ended in that state. The start with none chosen ended with them partly on 2 Ni at 5.6 Å and 1 Ni at 7.8 Å, 0.04 eV higher. Other placements may be lower.", "A learned potential (PET-OMat) gave DFT its first guesses, and found no other low minimum by pushing the atoms around this vacancy. Also relaxed: O3, 0.20 eV higher (its largest move is O's 0.23 Å and its highest filled level lies about 0.6 eV above the valence band); O1, 0.50 eV higher (its largest move is O's 0.15 Å and its highest filled level lies about 0.6 eV above the valence band).", "The remaining notes are on the crystal's structure and ground state.", "The lowest calculated mixture of competing phases rests on the fitted energy of Ni, with which that metal's compounds are usually off by 0.1 eV for each of its atoms, and seldom by over 0.3. Alloys and other metal-rich compounds of Ni are left out in r²SCAN+U, and one of them might lower the mixture."]}, "run_times": {"this_property": ["The learned potential PET-OMat, relaxations of a supercell with a vacancy (119 atoms, 3 defect positions): 72 s on 16 vCPUs (AMD EPYC).", "r²SCAN+U relaxation in a fixed cell, 2 runs (119 atoms, 8 k-points, spin-polarised): 18 s (7 steps) and 22 s (8 steps) on one H100 GPU.", "r²SCAN+U relaxation in a fixed cell, 7 runs (8 k-points, spin-polarised): from 4.8 min (120 atoms, 5 steps) to 23 min (119 atoms, 13 steps) on 16 vCPUs (AMD EPYC), summing to 76 min.", "r²SCAN+U single point, 2 runs (30 atoms, spin-polarised): 2.0 min (120 k-points) and 3.0 min (32 k-points) on 4 vCPUs (Intel Xeon).", "r²SCAN+U single point (119 atoms, 30 k-points, spin-polarised): 12 min on 16 vCPUs (AMD EPYC).", "Together these used 24 vCPU-hours and 40 s of an H100.", "Its runs, timed or not, include those on the perfect crystal, but not any shared ones behind its element's energy."]}}